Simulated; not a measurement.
{"formula": "Sr2CaPd4Ga3", "space_group": "P-4m2", "property": "Bader charges", "method": {"name": "r²SCAN, with Bader's analysis of the density", "program": "our DFT code", "known_error": "In our tests on over 100 crystals, our DFT code's and VASP's mean charges of an element differed by 0.01 e in the median, and by about 0.3 e at most, in perchlorates, where our DFT code's match a calculation with all the electrons."}, "notes": ["Sites are numbered by element in the order of the structure's list, and are given only where an element's atoms differ by 0.05 e or more.", "A Bader charge is not an oxidation state: in a salt it's usually smaller, and in an alloy it also counts how the atoms share the space.", "Our own script averages the atoms' charges, and gives any maximum of the density on a bond between two like atoms of a non-metal or metalloid to those atoms.", "Electrons between the atoms, as in an electride, count as an atom's unless the density has a maximum there."], "values": {"mean_charges_e": {"Sr": 1.4, "Ca": 1.29, "Pd": -1.01, "Ga": -0.01}, "charges_of_unlike_sites_e": {"Pd1": -0.77, "Pd2": -0.78, "Pd3": -1.26, "Ga1": -0.35, "Ga2": 0.16}, "mean_basin_volumes_Å3": {"Sr": 19.4, "Ca": 13.7, "Pd": 25.9, "Ga": 19.6}}, "structure": {"cell": {"a": 4.425, "c": 10.971}, "sites": [["Sr", "2g", 0, 0.5, 0.2714], ["Ca", "1a", 0, 0, 0], ["Pd", "1c", 0.5, 0.5, 0.5], ["Pd", "1d", 0, 0, 0.5], ["Pd", "2g", 0, 0.5, 0.8446], ["Ga", "1b", 0.5, 0.5, 0], ["Ga", "2g", 0, 0.5, 0.6124]], "relaxed_in": "r²SCAN", "starting_structure": "a calculated one from the Alexandria database"}, "ground_state": {"method": "r²SCAN", "program": "our DFT code", "energy_above_hull_meV_per_atom": 50, "magnetic_order": "none"}, "run_times": {"this_property": ["Our DFT code, r²SCAN single point with Bader charges (10 atoms, 384 k-points): 44 s on 4 vCPUs (AMD EPYC)."]}}